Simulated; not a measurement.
{"formula": "LiPd6Si4", "space_group": "P-6m2", "property": "plasma frequency and Fermi velocity", "method": {"name": "r²SCAN", "program": "The DFT code and BoltzTraP2 26.3.1", "known_error": "In our tests on 28 metals, its plasma frequencies missed the measured ones by 13% in the median and were mostly too high, most of all in the magnets Fe and FeSn, at 1.7 and 2.6 times the measured."}, "notes": ["BoltzTraP2 interpolated the bands from 1690 irreducible k-points. The sums over the Fermi surface are at 300 K, without spin–orbit coupling. The plasma frequency is Drude's, unscreened. All electrons are taken to have one mean free path λ, which isn't calculated. Correlations that make electrons heavier are left out."], "structure": {"cell": {"a": 7.227, "c": 3.597}, "sites": [["Li", "1a", 0, 0, 0], ["Pd", "3j", 0.5355, 0.4645, 0], ["Pd", "3k", 0.1966, 0.8034, 0.5], ["Si", "1c", "1/3", "2/3", 0], ["Si", "3k", 0.8159, 0.1841, 0.5]], "relaxed_in": "r²SCAN", "starting_structure": "a calculated one from the Alexandria database"}, "values": {"plasma_frequency_eV": 3.5, "rms_fermi_velocity_1e5_m_per_s": 5.52, "resistivity_times_mean_free_path_1e-16_ohm_m2": 24.1, "lowest_plasma_frequency_eV": 3.24, "highest_plasma_frequency_eV": 3.96, "resistivity_times_mean_free_path_along_best_axis_1e-16_ohm_m2": 18.9, "resistivity_times_mean_free_path_along_worst_axis_1e-16_ohm_m2": 27.9}, "ground_state": {"method": "r²SCAN", "program": "dft", "energy_above_hull_meV_per_atom": 0, "magnetic_order": "none"}, "notes_on_the_results": {"notes": ["The plasma frequency is 3.24 eV in the ab plane and 3.96 along c, with a root mean square of 3.50. On their own k-mesh, these sums have 0.23 states per eV and atom at the Fermi level.", "The resistivity times λ is 27.9 × 10⁻¹⁶ Ω m² in the ab plane and 18.9 along c, with a harmonic mean of 24.1."]}, "run_times": {"this_property": ["r²SCAN single point with band energies (11 atoms, 396 k-points, bands at 56 k-points): 30 s on 4 vCPUs (Intel Xeon).", "r²SCAN single point with band energies, 9 runs (11 atoms, 396 k-points): from 11 s (bands at 120 k-points) to 62 s (bands at 845 k-points) on 16 vCPUs (Intel Xeon), summing to 4.3 min.", "BoltzTraP2, band interpolation and Boltzmann transport, 5 runs (11 atoms): from 7 s (5 bands, 703 irreducible k-points) to 28 s (5 bands, 1,690 irreducible k-points) on 4 vCPUs (AMD EPYC), summing to 59 s.", "Together these used 75 vCPU-minutes."]}}